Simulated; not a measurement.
{"formula": "Mg3Ga12Sn", "space_group": "P4/mmm", "property": "electric field gradients and quadrupole couplings", "method": {"name": "r²SCAN", "program": "dft", "known_error": "In our tests on 74 crystals, 83 quadrupole couplings of various elements lay typically 10% from the measured ones, and within 25% four times in five, though small ones can be far off."}, "notes": ["The gradients are for atoms at rest. Vzz is the tensor's principal value of largest size. A coupling is the size of eQVzz/h, for the isotope's tabulated quadrupole moment Q (Stone, IAEA, INDC(NDS)-0833, 2021). A site's number counts its element's sites in the structure's order.", "Spin–orbit coupling is left out, which can move the gradients at and beside Sn. In our tests it moved some heavy elements' by next to nothing, and Bi's in Bi₂Se₃ by over half.", "The remaining notes are on the crystal's structure and ground state.", "r²SCAN puts grey tin, the reference for Sn, about 0.1 eV per atom too far below white tin, the metal (against the real difference in Mehl et al., arXiv:2010.07168). So a metal's formation energy can be about 0.1 eV too high for each Sn atom, as our fit to measured intermetallics also finds, with a wide scatter. That changes its energy above the hull only where elemental Sn is a competing phase."], "caution": "Some of these results are doubtful; see the notes after them.", "values": {"sites": {"Mg1": {"Vzz_1e21_V_per_m2": 0.03}, "Mg2": {"Vzz_1e21_V_per_m2": 0.11, "asymmetry": 0.0, "isotope": "25Mg", "quadrupole_coupling_size_MHz": 0.551, "highest_NQR_line_MHz": 0.165}, "Ga1": {"Vzz_1e21_V_per_m2": 3.34, "asymmetry": 0.0, "Vzz_axis": "along c", "isotope": "69Ga", "quadrupole_coupling_size_MHz": 13.8, "highest_NQR_line_MHz": 6.9}, "Ga2": {"Vzz_1e21_V_per_m2": 4.73, "asymmetry": 0.0, "Vzz_axis": "along c", "isotope": "69Ga", "quadrupole_coupling_size_MHz": 19.6, "highest_NQR_line_MHz": 9.78}, "Ga3": {"Vzz_1e21_V_per_m2": 3.57, "asymmetry": 0.0, "Vzz_axis": "along c", "isotope": "69Ga", "quadrupole_coupling_size_MHz": 14.8, "highest_NQR_line_MHz": 7.38}, "Ga4": {"Vzz_1e21_V_per_m2": 1.88, "asymmetry": 0.09, "Vzz_axis": "at right angles to c", "isotope": "69Ga", "quadrupole_coupling_size_MHz": 7.79, "highest_NQR_line_MHz": 3.9}, "Ga5": {"Vzz_1e21_V_per_m2": -1.94, "asymmetry": 0.59, "Vzz_axis": "at right angles to c", "isotope": "69Ga", "quadrupole_coupling_size_MHz": 8.04, "highest_NQR_line_MHz": 4.25}, "Sn": {"Vzz_1e21_V_per_m2": 9.35, "asymmetry": 0.0}}}, "structure": {"cell": {"a": 4.09, "c": 17.73}, "sites": [["Mg", "1a", 0, 0, 0], ["Mg", "2g", 0, 0, 0.2386], ["Ga", "1c", 0.5, 0.5, 0], ["Ga", "1d", 0.5, 0.5, 0.5], ["Ga", "2h", 0.5, 0.5, 0.2361], ["Ga", "4i", 0, 0.5, 0.1188], ["Ga", "4i", 0, 0.5, 0.3599], ["Sn", "1b", 0, 0, 0.5]], "relaxed_in": "r²SCAN", "starting_structure": "a calculated one from the Alexandria database"}, "ground_state": {"method": "r²SCAN", "program": "dft", "energy_above_hull_meV_per_atom": 116, "magnetic_order": "none"}, "notes_on_the_results": {"notes": ["At Ga1, a coarser mesh of k-points changes the gradient by 7%.", "At Ga3, a coarser mesh of k-points changes the gradient by 5%.", "At Ga4, a coarser mesh of k-points changes the gradient by 10%.", "At Ga5, a coarser mesh of k-points changes the gradient by 12%.", "By Löwdin's projections, Ga1's p orbital along the axis of Vzz holds 0.60 electrons, and the two across it 0.80 each on average; Ga2's p orbital along the axis of Vzz holds 0.53 electrons, and the two across it 0.62 each on average; Ga3's p orbital along the axis of Vzz holds 0.61 electrons, and the two across it 0.81 each on average. These counts move charge from anions to cations, so they compare only between sites with like neighbours, and to about 0.03 electron. In our tests such counts followed large changes of a gradient, but not always those of about 10%.", "At Mg1, Mg2 and Sn, a coarser mesh of k-points may change the gradient by up to a quarter, or by 0.04 × 10²¹ V/m² where it is small.", "At Mg1 the asymmetry comes out as 0.00, and 25Mg's coupling and highest NQR line as 0.122 and 0.037 MHz. Only Vzz is given as a value, and it shows only that the gradient is near zero, since in a metal so small a one may be mostly the k-mesh's noise."]}, "run_times": {"this_property": ["r²SCAN single point with electric field gradients (16 atoms, 676 k-points): 8 s on 16 vCPUs (AMD EPYC).", "r²SCAN single point with electric field gradients (16 atoms, 288 k-points): 20 s on 4 vCPUs (AMD EPYC).", "r²SCAN single point (16 atoms, 288 k-points): 28 s on 4 vCPUs (AMD EPYC).", "Together these used 5.3 vCPU-minutes."]}}